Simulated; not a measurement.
{"formula": "YMg2Rh", "space_group": "Cmcm", "property": "optical response and colour of a metal", "method": {"name": "r²SCAN", "program": "dft", "known_error": "In our tests on 21 metals, its reflectance near 633 nm missed the measured one by 4 percentage points in the median, but by 19 to 28 in copper, TiN and AuAl₂, and in an earlier test by 38 in VN."}, "notes": ["The spectrum is that of independent particles, without local fields or spin–orbit coupling. The free electrons' damping isn't calculated, but taken as 0.1 eV. The transitions between bands are smeared by 0.1 eV, and their lifetimes, which would smooth peaks and dips, are left out.", "A reflectance is a flat surface's at normal incidence, and the colour is that of its mirror reflection in daylight. They and ε are means over polarisations. The film is free-standing and has that mean ε, and the sunlight is AM1.5G. The sphere is far smaller than the wavelength, and a value for a range is a mean over photon energy.", "The lowest plasmon is taken as the first energy at which ε₁ rises through zero with an ε₂ under 2, or under 5 if that zero is sharp. The strongest peak of energy loss can lie far higher. Over 8 eV ε₁ often grazes zero, so the plasmon can be many eV wide, and another zero could have counted. Its energy hasn't been tested against measurement."], "values": {"unscreened_plasma_energy_of_free_electrons_eV": 3.97, "least_unscreened_plasma_energy_over_polarisations_eV": 3.5, "polarisation_of_plasmon_and_onset": "along a", "lowest_plasmon_eV": 11.69, "interband_onset_eV": null, "reflectance_percent": {"450 nm": 51, "550 nm": 56, "633 nm": 54, "650 nm": 54}, "permittivity_at_633_nm": {"ε1": -3.2, "ε2": 15}, "interband_ε2": {"0.5 eV": 73, "0.75 eV": 49, "1 eV": 29, "1.25 eV": 23, "1.5 eV": 20, "2 eV": 15, "3 eV": 11, "5 eV": 4.9}, "plasmonic_quality_−ε1/ε2_at_633_nm": 0.21, "colour_CIELAB": {"L*": 79, "a*": 0, "b*": 3, "C*": 3}, "sunlight_absorbed_by_an_opaque_piece_percent": 38, "daylight_through_a_10_nm_film_percent": 30, "width_of_hyperbolic_range_eV": 0.0, "absorption_of_a_small_sphere_in_water_um2_per_um3": {"400 to 700 nm": 20, "700 to 1350 nm": 6.2}, "mean_interband_ε2_from_800_to_2500_nm": 35}, "structure": {"cell": {"a": 4.085, "b": 9.999, "c": 8.377}, "sites": [["Y", "4c", 0, 0.0628, 0.25], ["Mg", "8f", 0, 0.3464, 0.0564], ["Rh", "4c", 0, 0.766, 0.25]], "relaxed_in": "r²SCAN", "starting_structure": "a calculated one from the Alexandria database"}, "ground_state": {"method": "r²SCAN", "program": "dft", "energy_above_hull_meV_per_atom": 22, "magnetic_order": "none"}, "notes_on_the_results": {"notes": ["The free electrons' plasma energy is 3.97 eV (4.2 along a, 3.5 along b and 4.2 along c). The plasmon is given for light polarised along a, where the crystal conducts best. With the transitions between bands, the lowest plasmon lies at 11.69 eV, where that polarisation's ε₁ rises through zero and ε₂, with the free electrons' part, is 0.89.", "For light polarised along a, the ε₂ of the transitions between bands is already over 1 at 0.3 eV, the lowest energy that is looked at, so no onset is given. A clear window, in which it stays under 1 just above the plasmon, is looked for only where the plasmon lies under 5 eV.", "At 633 nm, depending on the polarisation, it reflects 58% along a, 52% along b and 52% along c, a contrast of 6 points.", "The absorption of a small sphere of it in water has no strong, clear peak between 0.5 and 5 eV, but rises to 102 μm² per μm³ by 5 eV. The sphere's plasmon needs ε₁ near −3.5 and a small ε₂."]}, "run_times": {"this_property": ["r²SCAN single point with independent-particle optics (8 atoms, 432 k-points, 216-point k-mesh for the optics, 119 bands, k·p interpolation between the k-points): 80 s on 4 vCPUs (AMD EPYC)."]}}